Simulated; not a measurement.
{"formula": "Cs2Zr(IO3)6", "space_group": "R-3", "property": "core-level shift in X-ray photoemission", "of": {"line": "I 3d", "reference": "PbI₂, in space group 164"}, "method": {"name": "r²SCAN without spin–orbit coupling, with a core electron taken out of one atom in a supercell of 54 atoms, and the valence electrons relaxed (ΔSCF). Our own script subtracts the reference crystal's result", "program": "VASP 6.6.1, with our DFT code and pydefect 0.10.1 for a charged supercell's images", "known_error": "Our only tests on halogens were five lines of Cl, Br and I in semiconductors without moments, whose shifts lay from 0.3 eV below rough measured ones to 1.7 above them."}, "notes": ["The hole leaves the supercell charged. The screening part includes a correction of +0.57 eV for its periodic images, with the electrons' permittivity of 3.6 to 3.7 that our DFT code gives in r²SCAN.", "Counted from the valence band's top, as the known error's measurements of such crystals are too, a shift tells as much of that top as of the atom's charge. Counted from the Fermi level, as most spectra are, the line would lie higher by up to that top's real distance from the conduction band. The top is r²SCAN's, whose error differs between kinds of state, so a small shift between two crystals with unlike tops may be the functional's.", "The reference is counted from its valence band's top, so the shift is higher than it would be from its Fermi level, by up to its gap. The reference's hole is corrected for its periodic images, and that is subtracted with it.", "A positive shift is a higher binding energy than the reference's. The initial-state part is from the level's depth in the ground state, and the screening part is positive where the hole is screened less well than in the reference. Satellites, vibrations and surfaces are left out.", "The level's depth is from the crystal's own cell, and the screening part from two runs of the supercell with the same settings, with the hole and without. There the hole's atom is a species of its own, and the others may have softer PAW files.", "The reference was calculated at its measured structure.", "The remaining notes are on the crystal's structure and ground state.", "The gap in r²SCAN is typically 20 to 30% too narrow, by our tests."], "structure": {"cell": {"a": 11.858, "c": 11.83}, "sites": [["Cs", "6c", 0, 0, 0.3377], ["Zr", "3a", 0, 0, 0], ["I", "18f", 0.0187, 0.398, 0.7788], ["O", "18f", 0.0371, 0.1537, 0.1076], ["O", "18f", 0.0362, 0.5793, 0.3574], ["O", "18f", 0.0601, 0.5416, 0.1297]], "relaxed_in": "r²SCAN", "starting_structure": "a measured one from the Crystallography Open Database"}, "values": {"binding_energy_from_the_valence_band_top_eV": 621.89, "binding_energy_shift_eV": 4.19, "initial_state_part_eV": 3.38, "screening_part_eV": 0.81, "counted_from": "the valence band's top", "reference_counted_from": "the valence band's top"}, "ground_state": {"method": "r²SCAN", "program": "our DFT code", "energy_above_hull_meV_per_atom": 0, "magnetic_order": "none"}, "notes_on_the_results": {"notes": ["The binding energy is that of I 3d5/2, on a scale that puts PbI₂ at 617.7 eV, which we worked out from the spectra of Gouadria et al., 2024. That value is good only to about half an eV.", "Where I is bonded to oxygen or fluorine, as here, its line is less sure than usual. In our test of an iodate, a second code's shift was 0.64 eV smaller than VASP's."]}, "run_times": {"this_property": ["Our DFT code, r²SCAN DFPT permittivity and Born charges with their ground state (27 atoms, 3×3×3 k-mesh, further k-points of its own for the field's response): 18 s on 16 vCPUs (AMD EPYC).", "Our DFT code, r²SCAN DFPT permittivity and Born charges with their ground state (3 atoms, 240 k-points, further k-points of its own for the field's response): 26 s on 4 vCPUs (AMD EPYC).", "pydefect, image-charge correction, 2 runs: 2 s each on 4 vCPUs (AMD EPYC).", "Its runs, timed or not, include those on its reference."]}}